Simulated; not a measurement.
{"formula": "Sc2SeSBr2", "space_group": "Pmm2", "property": "relaxed structure and formation energy", "method": {"name": "r²SCAN+rVV10", "program": "dft", "known_error": "On layered crystals in our tests, it missed measured formation enthalpies by 0.08 eV per atom and volumes by 1.9% on average. Its competing phases and elements may have used any of our builds. Put on one zero, their energies agreed within 0.13 meV per atom in nine of ten, but about one magnetic run in fifty ended in another state."}, "notes": ["A learned potential took the relaxation's first steps, and DFT finished it. No distortion of lower symmetry was looked for, except any that an order of spins or orbitals brings, so the crystal may be unstable against one.", "The hull is built from a list of measured and predicted phases of these elements, in the same method. Most of those were relaxed by a learned potential and then loosely by DFT, which in a few left the potential's cell as it was.", "In our tests the cohesive energies of 22 transition metals missed by 0.4 eV per atom on average, and a compound carries its elements' errors in proportion.", "A label such as Sc1 counts that element's sites, in the structure's order.", "Our list of phases has no other structure of this formula, so none was compared.", "The gap in r²SCAN+rVV10 is typically 20 to 30% too narrow, by our tests."], "values": {"formation_energy_eV_per_atom": -2.026, "energy_above_hull_meV_per_atom": 11, "cohesive_energy_eV_per_atom": 4.89, "band_gap_eV": 1.92, "gap_is_direct": false, "least_direct_gap_eV": 2.03, "density_g_per_cm3": 3.85, "volume_Å3_per_atom": 25.94, "magnetic_order": "none", "dimensions_of_bonding": 2, "is_polar": true, "nearest_neighbours_Å": {"Sc–S": 2.58, "Sc–Se": 2.62, "Sc–Br": 2.64}, "neighbours": {"Sc1": "2 S at 2.58 Å, 2 Se at 2.62 Å and 2 Br at 2.67 Å [ScS₂Se₂Br₂ octahedron, angles 88 to 94°]", "Sc2": "2 S at 2.64 Å, 2 Br at 2.64 Å and 2 Se at 2.68 Å [ScS₂Br₂Se₂ octahedron, angles 85 to 94°]", "Se": "4 Sc (2 at 2.62 and 2 at 2.68 Å)", "S": "4 Sc (2 at 2.58 and 2 at 2.64 Å)", "Br1": "2 Sc at 2.64 Å (92° apart)", "Br2": "2 Sc at 2.67 Å (90° apart)"}, "shortest_distances_of_other_pairs_Å": {"Sc–Sc": 3.78}, "lowest_mixture_of_other_formulas": [{"formula": "ScSBr", "space_group": "Pmmn", "share_of_atoms": 0.5, "formation_energy_eV_per_atom": -2.107, "structure_is_by_analogy": true}, {"formula": "Sc2Se3", "space_group": "Fddd", "share_of_atoms": 0.278, "formation_energy_eV_per_atom": -1.976, "structure_is_from": "the Materials Project"}, {"formula": "ScBr3", "space_group": "R-3", "share_of_atoms": 0.222, "formation_energy_eV_per_atom": -1.954, "structure_is_by_analogy": true}], "energy_above_that_mixture_meV_per_atom": 11}, "structure": {"cell": {"a": 3.784, "b": 5.242, "c": 7.845}, "sites": [["Sc", "1a", 0, 0, 0], ["Sc", "1d", 0.5, 0.5, 0.261], ["Se", "1b", 0, 0.5, 0.0186], ["S", "1c", 0.5, 0, 0.2235], ["Br", "1b", 0, 0.5, 0.4959], ["Br", "1c", 0.5, 0, 0.7607]], "relaxed_in": "r²SCAN+rVV10", "before_relaxation": {"source": "a calculated one from the Open Quantum Materials Database", "space_group": "Pmm2", "cell": {"a": 3.799, "b": 5.272, "c": 8.432}, "sites": [["Sc", "1a", 0, 0, 0], ["Sc", "1d", 0.5, 0.5, 0.2456], ["Se", "1b", 0, 0.5, 0.0186], ["S", "1c", 0.5, 0, 0.2082], ["Br", "1b", 0, 0.5, 0.4668], ["Br", "1c", 0.5, 0, 0.7749]]}}, "notes_on_the_results": {"notes": ["Through its 2 Se, 2 S and 2 Br, each Sc shares edges with 6 Sc, and corners with 2 Sc (Sc–Se/S–Sc 167 to 174°).", "The strongest bonds, judged by their lengths, form layers, and the shortest contact between those is Br–Br at 3.84 Å.", "The formation energy is relative to hcp Sc (ferromagnetic in r²SCAN+rVV10, unlike the real metal; the moments lower that metal by about 40 meV per Sc atom), trigonal Se, orthorhombic S₈ and solid Br₂.", "No moments survive from a start with parallel spins.", "The band gap is indirect, from Γ to the zone-boundary point k = (0.5, 0, 0). The least direct gap lies at Γ. Here k is in the reciprocal axes of the conventional cell."]}, "run_times": {"relaxation_and_ground_state": ["The learned potential PET-MAD, first guess at the structure, which DFT may not use (6 atoms): 12 s on 4 vCPUs (AMD EPYC).", "r²SCAN+rVV10 single point (6 atoms, 60 k-points, spin-polarised): 12 s on 4 vCPUs (Intel Xeon).", "r²SCAN+rVV10 relaxation, 2 runs (6 atoms, 60 k-points): 13 s (2 steps) and 19 s (7 steps) on 4 vCPUs (Intel Xeon).", "r²SCAN+rVV10 relaxation (6 atoms, 240 k-points, 2 steps): 8 s on 16 vCPUs (Intel Xeon).", "r²SCAN+rVV10 single point with band energies, 2 runs (6 atoms, 60 k-points): 11 s (bands at 8 k-points) and 14 s (bands at 88 k-points) on 4 vCPUs (Intel Xeon).", "Together these used 7.5 vCPU-minutes."]}}